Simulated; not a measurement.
{"formula": "CdFeNpO6", "space_group": "P4_2nm", "property": "magnetic ground state among collinear orders", "method": {"name": "r²SCAN+U (U = 2.5 eV on Fe)", "program": "dft", "known_error": "On oxides and halides with a U in our tests, it told rightly whether a magnet has a net moment or is an antiferromagnet in 158 of 184, missed measured ordered moments by 0.3 μB on average, and gave an order to 10 of 11 that really have none."}, "notes": ["The moments are spins alone, and a site's is that within a sphere whose radius is about 0.4 of its atom's shortest bond.", "A label such as O1 counts that element's sites, in the structure's order.", "The values with spin–orbit coupling rest on a further run, with no atom moved and the spins started along c. All the others leave it out.", "In our tests on oxides, the gap in r²SCAN with a U missed measured ones by 0.5 eV on average, and was about as often too wide as too narrow.", "With spin–orbit coupling a gap in r²SCAN+U is usually too narrow, so it needn't be nearer the real one than the gap without."], "caution": "Some of these results are doubtful; see the notes after them.", "structure": {"cell": {"a": 4.876, "c": 9.646}, "sites": [["Cd", "2a", 0, 0, 0], ["Fe", "2a", 0, 0, 0.3321], ["Np", "2a", 0, 0, 0.6668], ["O", "4c", 0.1789, 0.1789, 0.4996], ["O", "4c", 0.2087, 0.2087, 0.8143], ["O", "4c", 0.2087, 0.2087, 0.182]], "relaxed_in": "r²SCAN+U (U = 2.5 eV on Fe)", "starting_structure": "a calculated one from the Alexandria database"}, "values": {"magnetic_order": "antiferromagnetic", "kind_of_order_is_decided_in_this_method": true, "net_moment_μB_per_formula_unit": 0.0, "site_moments_μB": {"Fe": [3.98, -3.98], "O1": [0.09, -0.09], "O2": [0.06, -0.06], "O3": [0.05, -0.05]}, "with_spin_orbit": {"sizes_of_spin_moments_μB": {"Fe": 3.97}}, "without_it_on_the_same_k_points": {"sizes_of_spin_moments_μB": {"Fe": 3.98}}, "list_of_orders": [{"order": "the ground state's order (spins opposed in all of the Fe–Fe pairs at 4.88 Å and half at 5.93 Å)", "energy_meV_per_magnetic_atom": -11.1}, {"order": "spins opposed in none of the Fe–Fe pairs at 4.88 Å and all at 5.93 Å", "energy_meV_per_magnetic_atom": -5.8}, {"order": "spins opposed in half of the Fe–Fe pairs at 4.88 Å and half at 5.93 Å", "energy_meV_per_magnetic_atom": -5.3}, {"order": "spins opposed in none of the Fe–Fe pairs at 4.88 Å and half at 5.93 Å", "energy_meV_per_magnetic_atom": -2.9}, {"order": "parallel spins", "energy_meV_per_magnetic_atom": 0}]}, "ground_state": {"method": "r²SCAN+U", "program": "dft", "energy_above_hull_meV_per_atom": 91}, "notes_on_the_results": {"notes": ["By their coarse meshes of k-points, the list's energies can be several meV off.", "Spins are opposed in all of the Fe–Fe pairs at 4.88 Å and in half at 5.93 Å. The spins form (111) layers 1.6 Å apart, two up and two down.", "This is the lowest state found from eight collinear starts. The list's distances and energies, per Fe, are from rougher runs with fewer k-points, on the structure relaxed from parallel spins. With the full k-points, and relaxed only where that promised a gain, this state lies 11.1 meV per Fe below parallel spins. Relaxing this order promised next to no gain, so its structure is the one to which the parallel start relaxed. The list leaves out the state without moments, which lies at +2813.", "The ground state's band edges weren't searched for again with spin–orbit coupling, so its gap with that may be too wide."]}}